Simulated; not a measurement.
{"formula": "MgMn4Pd5", "space_group": "Pmmm", "property": "magnetocrystalline anisotropy and orbital moments", "method": {"name": "r²SCAN with spin–orbit coupling, in the projected form, by second variation, summed by tetrahedra", "program": "dft", "known_error": "On 20 ferromagnetic metals in our tests, given their measured structures and orders, it had the measured easy direction for 16 and the anisotropy constant within a factor of two for 10, but another order can reverse its sign. r²SCAN has no unique form for spins that can tilt. On 60 random magnets with small cells, in the DFT code but with smearing, older PAW data and coarser k-meshes, the spin–orbit part in its multicollinear form, which we trust less, differed from the projected form's by a median of 21%, and had the other sign for 6. In the projected form, second variation came within 10% of self-consistent runs for 56 of the 58 of those that had both."}, "notes": ["The remaining notes are on the crystal's structure and ground state.", "r²SCAN can give a metal moments that are too large, or that the real one lacks, and can choose the wrong order.", "r²SCAN's large moments on Mn made several metals' volumes over 5% too large in our tests."], "structure": {"cell": {"a": 2.888, "b": 3.572, "c": 14.473}, "sites": [["Mg", "1a", 0, 0, 0], ["Mn", "2q", 0, 0, 0.2038], ["Mn", "2q", 0, 0, 0.4011], ["Pd", "1h", 0.5, 0.5, 0.5], ["Pd", "2t", 0.5, 0.5, 0.1047], ["Pd", "2t", 0.5, 0.5, 0.3026]], "relaxed_in": "r²SCAN", "starting_structure": "a calculated one from the Alexandria database"}, "values": {"anisotropy_constant_MJ_per_m3": 0.17, "anisotropy_energy_meV_per_magnetic_atom": 0.039, "easy_axis": "c", "hard_axis": "b", "direction_is_clear_of_the_k_point_error": true, "orbital_moments_μB": {"spins along c": {"Mn1": 0.009, "Mn2": 0.009}, "spins along a": {"Mn1": 0.01, "Mn2": 0.01}}}, "ground_state": {"method": "r²SCAN", "program": "dft", "energy_above_hull_meV_per_atom": 11, "magnetic_order": "antiferromagnetic"}, "notes_on_the_results": {"notes": ["In the calculated order, spins are opposed in all of the Mn1–Mn2 pairs at 2.86 Å and in all of the Mn2–Mn2 pairs at 2.86 Å. An element's sites are numbered as they come in the structure. The real crystal's pattern can be another.", "Spin–orbit coupling is added to the collinear state by second variation. In r²SCAN the spin moments within atomic spheres are Mn1 ±4.13, Mn2 ±4.13 μB.", "The easiest direction is c. Spins along a cost 0.0388 meV per magnetic atom more, and along b, the hardest, 0.1168. The barrier between the first two is K = 0.167 MJ/m³, to within about 0.014 from the k-points and how they are summed.", "In meV per magnetic atom, the energy along a less that along c is made of +0.0139 from spin–orbit coupling in second variation with smearing, −0.0011 from removing the smearing and +0.0260 from the dipolar fields between the atoms (without a sample's shape). Half the change in each element's spin–orbit energy is Mg +0.0017, Mn −0.0106, Pd +0.0238. That splits what two elements cause together equally between them, and would add up to the first part if second order were exact.", "Orbital moments are means over a site's atoms, projected on orthogonalised (Löwdin) atomic orbitals, in second variation, and positive where parallel to the atom's spin.", "The dipolar part is summed over the spin density of the run without spin–orbit coupling. It leaves out each atom's field on itself, taking an atom to be all the points that lie nearest to it. With touching spheres as the atoms, it would be +0.0261 meV per magnetic atom, in place of +0.0260.", "In its projected form, r²SCAN sees the spin density only along the direction that is being tested, so a tilt of the spins away from that direction has no exchange field.", "The finest k-mesh has 1,120 points. The directions' energies are summed on it by tetrahedra, which have no smearing but converge more slowly with the k-mesh. The density, the spin and orbital moments and the elements' shares have a Gaussian smearing of 0.1 eV. The PAW data and the cutoff, of 528 eV, are the defaults of the DFT code.", "The anisotropy is for 0 K, and includes the dipolar energy. We haven't tested the orbital moments against measurements. The anisotropy belongs to the distorted crystal, and can be quite different in space group P4/mmm, with which the relaxation began.", "The remaining notes are on the crystal's structure and ground state.", "The crystal's relaxation began in space group P4/mmm with 10 atoms in the primitive cell, and didn't keep that symmetry."]}, "run_times": {"this_property": ["r²SCAN single point (20 atoms, 140 k-points, spin-polarised): 81 s on 8 vCPUs (Intel Xeon).", "NumPy and SciPy, dipolar sum over the spin density: 19 s on 8 vCPUs (Intel Xeon).", "r²SCAN single point with force-theorem magnetic anisotropy, continued from the converged state, 2 runs (20 atoms, 140 k-points, spin-polarised): 4.4 min and 14 min (1,120-point k-mesh for the non-self-consistent bands) on 8 vCPUs (Intel Xeon).", "Together these used 2.6 vCPU-hours."]}}